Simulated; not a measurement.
{"material": "amorphous Nb₀.₇Ga₀.₃O₂.₂ on 4H-SiC", "family": "amorphous insulators on GaN and silicon carbide", "design": {"channel": "4H-SiC", "host": "Nb", "guest": "Ga", "share": 0.3, "nitrogen": 0}, "what": "one cell of amorphous Nb₀.₇Ga₀.₃O₂.₂", "formula": "Ga9Nb21O66", "method": "Quenched from the melt with the learned potential PET-MAD, which also gave the vibrations, and relaxed with its cell in r²SCAN (our DFT code). The gap with vibrations is from one snapshot, so its difference from the gap at rest is noisy. A gap is at Γ. It passes over one filled level for every 20 anions, and up to as many empty ones that are spread over fewer than ten atoms. Our DFT code is version 0.2.0, and VASP is version 6.6.1, in our patched build r10. PET-MAD gives forces in two ways, as the gradient of its energy and by a quicker direct prediction, which needn't agree with it. This cell was quenched with the gradient, and the glasses in the method's own check against measurements with the direct forces. The optical permittivity is from r²SCAN in VASP.", "check_against_measurements": {"summary": "Barriers for holes were compared with 18 photoemission values from three groups, mostly of simple oxides on GaN. A change of insulator within one group's values was 0.63 eV off, against 1.03 eV for predicting no change, but among the metal oxides alone it was hardly better than predicting no change. Barriers for electrons failed the same check (1.6 eV off, no better than no change), and oxynitrides, the interface's own dipole and the other properties are unchecked.", "properties": {"barrier for holes": {"bar": "missed, with an error in a change of 0.63 eV, where 0.5 was allowed and predicting no change gives 1.03", "least_change_taken_as_resolved": "0.65 eV"}}, "failed": {"barrier for electrons": "an error in a change of 1.63 eV, against a bar of 0.50 and 1.60 for predicting no change"}}, "known_limit": "Against 12 measured cases on GaN and SiC, ten of this method's conduction edges were within about 0.8 eV, as often high as low. MgO's was about 3 eV too low, and that of an oxide of Al and Ti 1.5 eV too high. So a change in the barrier for electrons between insulators was no better than predicting none.", "caveats": ["By our own rule, a cell is partly crystallised if its cations' strongest Bragg peak is over half a perfect crystal's. Glassy ones have 0.15 to 0.4 of it, and some lie between.", "The hybrid's gaps of these glasses can miss those of real films by about 2 eV either way. Silica's is 9.9 eV against a measured 8.9 (Afanas'ev and Stesmans, 2000), and MgO's barriers on GaN are 2.3 eV for holes and 0.1 for electrons, against a measured 1.2 and 2.8 (Supardan and colleagues, 2019)."], "quench_ps": 13.8, "partly_crystallised": false, "density_g_cm3": 4.167, "optical_permittivity_zz": 3.823, "gap_ev": {"r2scan": 3.288, "hse06": 4.333, "dielectric_dependent_pbe0": 5.206, "dielectric_dependent_pbe0_with_vibrations": 5.111}, "cations": {"Ga": {"anions_around": 4.111, "median_bond_angstrom": 1.845}, "Nb": {"anions_around": 5.286, "median_bond_angstrom": 1.94}}, "largest_force_left_ev_angstrom": 0.033, "structure_from_learned_potential": {"lattice_angstrom": [[11.448, 0.0, 0.0], [0.0, 11.448, 0.0], [0.0, 0.0, 11.448]], "sites_fractional": [["Nb", 0.3578, 0.5448, 0.0251], ["Ga", 0.9081, 0.0134, 0.2635], ["O", 0.4505, 0.4465, 0.1113], ["Ga", 0.6718, 0.2543, 0.5122], ["O", 0.0309, 0.3027, 0.5493], ["O", 0.5355, 0.0891, 0.8205], ["O", 0.3244, 0.6388, 0.1744], ["Nb", 0.4384, 0.0104, 0.9549], ["O", 0.1288, 0.5733, 0.6069], ["O", 0.9899, 0.1638, 0.7567], ["O", 0.9216, 0.5358, 0.465], ["O", 0.2335, 0.6447, 0.8197], ["Nb", 0.1011, 0.8133, 0.1386], ["O", 0.7707, 0.0532, 0.8795], ["O", 0.4946, 0.7304, 0.3425], ["O", 0.8675, 0.4736, 0.6915], ["O", 0.6491, 0.5165, 0.302], ["O", 0.9355, 0.4429, 0.1263], ["O", 0.1023, 0.8665, 0.7313], ["O", 0.6771, 0.4803, 0.0582], ["Ga", 0.7505, 0.538, 0.4496], ["O", 0.1466, 0.803, 0.9881], ["Nb", 0.0031, 0.9897, 0.7097], ["O", 0.5612, 0.8778, 0.9398], ["Nb", 0.0806, 0.4947, 0.1682], ["O", 0.8752, 0.9338, 0.6318], ["Nb", 0.6194, 0.7368, 0.9762], ["O", 0.6472, 0.7231, 0.1357], ["O", 0.734, 0.2977, 0.1624], ["O", 0.6715, 0.1404, 0.4005], ["Ga", 0.6375, 0.6878, 0.2876], ["Nb", 0.6713, 0.1678, 0.8154], ["Nb", 0.8105, 0.3858, 0.0076], ["Nb", 0.0734, 0.6261, 0.4592], ["O", 0.3312, 0.9466, 0.8719], ["O", 0.1151, 0.1086, 0.0606], ["O", 0.9891, 0.9934, 0.899], ["Nb", 0.8412, 0.615, 0.7669], ["O", 0.404, 0.5087, 0.3895], ["O", 0.5936, 0.1124, 0.0471], ["O", 0.523, 0.3239, 0.5189], ["Nb", 0.1388, 0.1777, 0.2068], ["Nb", 0.6036, 0.4051, 0.187], ["Nb", 0.8185, 0.8249, 0.5018], ["O", 0.3996, 0.9693, 0.1082], ["O", 0.7601, 0.6989, 0.3894], ["O", 0.2714, 0.2166, 0.544], ["Nb", 0.567, 0.0016, 0.4339], ["O", 0.4689, 0.6528, 0.9716], ["O", 0.1471, 0.3388, 0.2], ["O", 0.4169, 0.2707, 0.7401], ["O", 0.0899, 0.0575, 0.5878], ["O", 0.4182, 0.9539, 0.3872], ["Nb", 0.0526, 0.1842, 0.9175], ["Nb", 0.6436, 0.1365, 0.1906], ["O", 0.0434, 0.6693, 0.1784], ["O", 0.3704, 0.1803, 0.9686], ["O", 0.5086, 0.0875, 0.559], ["O", 0.3835, 0.5247, 0.6331], ["O", 0.2024, 0.1569, 0.7903], ["O", 0.7081, 0.2055, 0.6627], ["Ga", 0.119, 0.7524, 0.8395], ["O", 0.5356, 0.2619, 0.2375], ["Nb", 0.3079, 0.2758, 0.8593], ["Nb", 0.2482, 0.5212, 0.7142], ["O", 0.792, 0.8347, 0.9854], ["O", 0.9167, 0.2425, 0.9815], ["O", 0.6018, 0.995, 0.2623], ["O", 0.6982, 0.3017, 0.9055], ["O", 0.2281, 0.6993, 0.4259], ["O", 0.2126, 0.8699, 0.2396], ["O", 0.0124, 0.1278, 0.2944], ["O", 0.8585, 0.4947, 0.9098], ["O", 0.1908, 0.368, 0.7208], ["O", 0.8175, 0.7073, 0.6293], ["Nb", 0.3546, 0.6492, 0.3333], ["Ga", 0.3394, 0.9725, 0.252], ["Ga", 0.4968, 0.4833, 0.5236], ["O", 0.1855, 0.5247, 0.0472], ["O", 0.7015, 0.6624, 0.8522], ["O", 0.9737, 0.6832, 0.8238], ["O", 0.7761, 0.3693, 0.4734], ["O", 0.3381, 0.4487, 0.8851], ["O", 0.6281, 0.5615, 0.5462], ["O", 0.9877, 0.7597, 0.4645], ["Nb", 0.8542, 0.9747, 0.9978], ["Ga", 0.4238, 0.217, 0.5898], ["O", 0.1135, 0.5236, 0.3308], ["Ga", 0.9104, 0.4002, 0.5577], ["O", 0.8059, 0.0614, 0.1449], ["Nb", 0.1374, 0.2131, 0.6316], ["O", 0.8553, 0.9316, 0.3834], ["O", 0.2711, 0.1181, 0.2689], ["O", 0.6602, 0.8841, 0.5059], ["O", 0.9709, 0.917, 0.1418], ["O", 0.147, 0.3093, 0.9409]]}, "structure_after_r2scan": {"lattice_angstrom": [[11.059, 0.015, -0.301], [0.015, 11.714, -0.153], [-0.301, -0.153, 11.189]], "sites_fractional": [["Nb", 0.3383, 0.5561, 0.0208], ["Ga", 0.9086, 0.0086, 0.2674], ["O", 0.429, 0.4517, 0.1148], ["Ga", 0.6836, 0.2629, 0.5083], ["O", 0.0309, 0.2869, 0.5384], ["O", 0.5228, 0.0642, 0.8151], ["O", 0.2947, 0.6429, 0.1614], ["Nb", 0.4223, 0.0033, 0.9518], ["O", 0.135, 0.5848, 0.6301], ["O", 0.0318, 0.1525, 0.7513], ["O", 0.9409, 0.5363, 0.453], ["O", 0.2393, 0.6249, 0.8586], ["Nb", 0.0943, 0.803, 0.1444], ["O", 0.76, 0.0768, 0.8817], ["O", 0.481, 0.7269, 0.3202], ["O", 0.8924, 0.4812, 0.6828], ["O", 0.6419, 0.519, 0.3038], ["O", 0.9189, 0.4467, 0.1307], ["O", 0.1087, 0.8412, 0.7338], ["O", 0.6552, 0.48, 0.0598], ["Ga", 0.7584, 0.5406, 0.4469], ["O", 0.1465, 0.8038, 0.9951], ["Nb", 0.0308, 0.9779, 0.7108], ["O", 0.5239, 0.8616, 0.9267], ["Nb", 0.0734, 0.4947, 0.1751], ["O", 0.8893, 0.9369, 0.6344], ["Nb", 0.6143, 0.738, 0.9673], ["O", 0.661, 0.724, 0.1289], ["O", 0.7216, 0.2999, 0.1607], ["O", 0.682, 0.1451, 0.398], ["Ga", 0.631, 0.6837, 0.2773], ["Nb", 0.6359, 0.1767, 0.8012], ["Nb", 0.7897, 0.3905, 0.0063], ["Nb", 0.0893, 0.6386, 0.4747], ["O", 0.2847, 0.9776, 0.8747], ["O", 0.093, 0.1237, 0.0809], ["O", 0.9869, 0.0011, 0.8962], ["Nb", 0.8365, 0.6106, 0.7617], ["O", 0.4051, 0.5219, 0.3944], ["O", 0.5814, 0.0978, 0.0516], ["O", 0.5308, 0.3351, 0.5089], ["Nb", 0.1327, 0.1842, 0.233], ["Nb", 0.5851, 0.404, 0.1883], ["Nb", 0.8205, 0.8241, 0.5032], ["O", 0.383, 0.9645, 0.1066], ["O", 0.757, 0.6978, 0.3916], ["O", 0.2813, 0.2255, 0.5135], ["Nb", 0.5752, 0.0059, 0.4369], ["O", 0.4679, 0.6431, 0.9785], ["O", 0.1298, 0.3444, 0.2349], ["O", 0.4719, 0.2737, 0.7431], ["O", 0.1106, 0.0391, 0.5792], ["O", 0.4227, 0.9494, 0.3953], ["Nb", 0.0423, 0.1822, 0.9229], ["Nb", 0.6384, 0.1411, 0.1953], ["O", 0.026, 0.6632, 0.1692], ["O", 0.3848, 0.1837, 0.9709], ["O", 0.518, 0.101, 0.5569], ["O", 0.396, 0.5231, 0.6444], ["O", 0.2661, 0.1596, 0.7405], ["O", 0.7121, 0.2147, 0.6637], ["Ga", 0.1205, 0.7347, 0.848], ["O", 0.5216, 0.2615, 0.2349], ["Nb", 0.3319, 0.2694, 0.8501], ["Nb", 0.2617, 0.5092, 0.7269], ["O", 0.7706, 0.853, 0.97], ["O", 0.9117, 0.2622, 0.9662], ["O", 0.5968, 0.9995, 0.2637], ["O", 0.6711, 0.2939, 0.9134], ["O", 0.2497, 0.7118, 0.4624], ["O", 0.2148, 0.8509, 0.2567], ["O", 0.0132, 0.1209, 0.319], ["O", 0.8264, 0.4894, 0.8969], ["O", 0.2048, 0.3634, 0.7012], ["O", 0.8307, 0.7122, 0.6303], ["Nb", 0.3352, 0.651, 0.3352], ["Ga", 0.3348, 0.9647, 0.2562], ["Ga", 0.5077, 0.4911, 0.5297], ["O", 0.1617, 0.4937, 0.044], ["O", 0.689, 0.6652, 0.8394], ["O", 0.9674, 0.6743, 0.8434], ["O", 0.7849, 0.3757, 0.4636], ["O", 0.3447, 0.4387, 0.8811], ["O", 0.6498, 0.559, 0.5632], ["O", 0.9969, 0.765, 0.4671], ["Nb", 0.8424, 0.9874, 0.9903], ["Ga", 0.4343, 0.2317, 0.5819], ["O", 0.1501, 0.5582, 0.3329], ["Ga", 0.9309, 0.4049, 0.5468], ["O", 0.8074, 0.0694, 0.1458], ["Nb", 0.153, 0.1967, 0.6077], ["O", 0.8497, 0.9257, 0.3808], ["O", 0.2727, 0.1123, 0.2749], ["O", 0.6627, 0.887, 0.5169], ["O", 0.9693, 0.9147, 0.1436], ["O", 0.1655, 0.2824, 0.9208]]}, "run_times": ["r²SCAN and HSE06 on the channel's crystal in our DFT code (8 atoms): 8 s on 16 vCPUs (Intel Xeon).", "melt and quench of the insulator on the channel with PET-MAD, 10 runs (276 atoms): 643 to 1,804 s each on 16 vCPUs (AMD EPYC, Intel Xeon).", "r²SCAN relaxation of the stack in our DFT code, 10 runs (372 atoms): 258 to 443 s each on 16 vCPUs (AMD EPYC, Intel Xeon).", "melt, quench and vibrations of the glass with PET-MAD, on its energy's gradient, 6 runs (96 atoms): 2,752 to 3,851 s each on 4 vCPUs (AMD EPYC).", "r²SCAN relaxation of the glass in our DFT code, 6 runs (96 atoms): 265 to 511 s each on 16 vCPUs (AMD EPYC, Intel Xeon).", "levels of the glass in our DFT code, once with HSE06 and twice with dielectric-dependent PBE0, 6 runs (96 atoms): 219 to 390 s each on 16 vCPUs (AMD EPYC, Intel Xeon)."]}